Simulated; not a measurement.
{"material": "amorphous Ti₁O₁.₂₂N₀.₅₂ on GaN", "family": "amorphous insulators on GaN and silicon carbide", "design": {"channel": "GaN", "host": "Ti", "guest": null, "share": 0.1, "nitrogen": 0.3}, "what": "one periodic stack of partly crystallised Ti₁O₁.₂₂N₀.₅₂ and GaN(0001), with two interfaces", "formula": "Ga120Ti42H18N144O57", "method": "Quenched from the melt with the learned potential PET-MAD, and partly relaxed in r²SCAN with the channel's inner planes held. The barriers use this stack's line-up, HSE06 edges for the channel, and dielectric-dependent PBE0 edges for the vibrating glass. The channel is two mirrored halves, whose backs are capped with hydrogen and face each other across a gap.", "check_against_measurements": {"summary": "Barriers for holes were compared with 18 photoemission values from three groups, mostly of simple oxides on GaN. A change of insulator within one group's values was 0.63 eV off, against 1.03 eV for predicting no change, but among the metal oxides alone it was hardly better than predicting no change. Barriers for electrons failed the same check (1.6 eV off, no better than no change), and oxynitrides, the interface's own dipole and the other properties are unchecked.", "properties": {"barrier for holes": {"bar": "missed, with an error in a change of 0.63 eV, where 0.5 was allowed and predicting no change gives 1.03", "least_change_taken_as_resolved": "0.65 eV"}}, "failed": {"barrier for electrons": "an error in a change of 1.63 eV, against a bar of 0.50 and 1.60 for predicting no change"}}, "known_limit": "Against 12 measured cases on GaN and SiC, ten of this method's conduction edges were within about 0.8 eV, as often high as low. MgO's was about 3 eV too low, and that of an oxide of Al and Ti 1.5 eV too high. So a change in the barrier for electrons between insulators was no better than predicting none.", "caveats": ["By our own rule, a cell is partly crystallised if its cations' strongest Bragg peak is over half a perfect crystal's. Glassy ones have 0.15 to 0.4 of it, and some lie between.", "The hybrid's gaps of these glasses can miss those of real films by about 2 eV either way. Silica's is 9.9 eV against a measured 8.9 (Afanas'ev and Stesmans, 2000), and MgO's barriers on GaN are 2.3 eV for holes and 0.1 for electrons, against a measured 1.2 and 2.8 (Supardan and colleagues, 2019)."], "against_photoemission": "This very pair wasn't compared. In the check's TiO₂ on GaN, the insulator's conduction edge over the channel's valence edge is 0.53 eV above one group's measured value, and the barrier for holes is 0.34 eV above one group's measured value. Nitrogen moves the valence edge, and this design may miss by another amount.", "quench_ps": 14.1, "partly_crystallised": true, "strongest_bragg_peak_of_the_cations": 0.553, "barriers_ev": {"electrons": -0.269, "holes": 0.2}, "r2scan_gap_at_one_k_point_ev": 2.081, "largest_force_left_ev_angstrom": 0.098, "structure_from_learned_potential": {"lattice_angstrom": [[9.567, 5.524, 0.0], [-9.567, 5.524, 0.0], [0.0, 0.0, 45.653]], "sites_fractional": [["Ga", 0.9962, 0.4968, 0.6139], ["Ga", 0.1644, 0.8312, 0.6132], ["Ga", 0.9988, 0.9976, 0.6156], ["Ga", 0.1641, 0.3333, 0.6144], ["Ga", 0.3291, 0.6654, 0.6146], ["Ga", 0.3285, 0.1642, 0.6143], ["Ga", 0.4969, 0.4968, 0.6133], ["Ga", 0.6684, 0.8312, 0.6153], ["Ga", 0.4955, 0.9997, 0.6134], ["Ga", 0.6621, 0.3276, 0.615], ["Ga", 0.8306, 0.6631, 0.614], ["Ga", 0.8292, 0.1629, 0.6155], ["N", 0.163, 0.6639, 0.5996], ["N", 0.3291, 0.9984, 0.5994], ["N", 0.1625, 0.1651, 0.6006], ["N", 0.3327, 0.5014, 0.6001], ["N", 0.5003, 0.8323, 0.6018], ["N", 0.4963, 0.3294, 0.6], ["N", 0.6644, 0.6645, 0.6007], ["N", 0.8334, 0.9991, 0.6012], ["N", 0.6643, 0.1634, 0.6002], ["N", 0.8283, 0.4957, 0.6003], ["N", 0.996, 0.8304, 0.6003], ["N", 0.9952, 0.3291, 0.6006], ["Ga", 0.1662, 0.6662, 0.5574], ["Ga", 0.3329, 0.0001, 0.5572], ["Ga", 0.1661, 0.1663, 0.5579], ["Ga", 0.3333, 0.5004, 0.5576], ["Ga", 0.5003, 0.8331, 0.5582], ["Ga", 0.4997, 0.3326, 0.5576], ["Ga", 0.6666, 0.6666, 0.5577], ["Ga", 0.8339, 0.0003, 0.5582], ["Ga", 0.6669, 0.1667, 0.5577], ["Ga", 0.8326, 0.4993, 0.5578], ["Ga", 0.9994, 0.8332, 0.5577], ["Ga", 0.9993, 0.3325, 0.5579], ["N", 0.0, 0.5, 0.5437], ["N", 0.1667, 0.8333, 0.5437], ["N", 0.0, 0.0, 0.5437], ["N", 0.1667, 0.3333, 0.5437], ["N", 0.3333, 0.6667, 0.5437], ["N", 0.3333, 0.1667, 0.5437], ["N", 0.5, 0.5, 0.5437], ["N", 0.6667, 0.8333, 0.5437], ["N", 0.5, 0.0, 0.5437], ["N", 0.6667, 0.3333, 0.5437], ["N", 0.8333, 0.6667, 0.5437], ["N", 0.8333, 0.1667, 0.5437], ["Ga", 0.0, 0.5, 0.5008], ["Ga", 0.1667, 0.8333, 0.5008], ["Ga", 0.0, 0.0, 0.5008], ["Ga", 0.1667, 0.3333, 0.5008], ["Ga", 0.3333, 0.6667, 0.5008], ["Ga", 0.3333, 0.1667, 0.5008], ["Ga", 0.5, 0.5, 0.5008], ["Ga", 0.6667, 0.8333, 0.5008], ["Ga", 0.5, 0.0, 0.5008], ["Ga", 0.6667, 0.3333, 0.5008], ["Ga", 0.8333, 0.6667, 0.5008], ["Ga", 0.8333, 0.1667, 0.5008], ["N", 0.1667, 0.6667, 0.4868], ["N", 0.3333, 1.0, 0.4868], ["N", 0.1667, 0.1667, 0.4868], ["N", 0.3333, 0.5, 0.4868], ["N", 0.5, 0.8333, 0.4868], ["N", 0.5, 0.3333, 0.4868], ["N", 0.6667, 0.6667, 0.4868], ["N", 0.8333, 1.0, 0.4868], ["N", 0.6667, 0.1667, 0.4868], ["N", 0.8333, 0.5, 0.4868], ["N", 0.0, 0.8333, 0.4868], ["N", 1.0, 0.3333, 0.4868], ["Ga", 0.1667, 0.6667, 0.4439], ["Ga", 0.3333, 1.0, 0.4439], ["Ga", 0.1667, 0.1667, 0.4439], ["Ga", 0.3333, 0.5, 0.4439], ["Ga", 0.5, 0.8333, 0.4439], ["Ga", 0.5, 0.3333, 0.4439], ["Ga", 0.6667, 0.6667, 0.4439], ["Ga", 0.8333, 1.0, 0.4439], ["Ga", 0.6667, 0.1667, 0.4439], ["Ga", 0.8333, 0.5, 0.4439], ["Ga", 0.0, 0.8333, 0.4439], ["Ga", 1.0, 0.3333, 0.4439], ["N", 0.0, 0.5, 0.4299], ["N", 0.1667, 0.8333, 0.4299], ["N", 0.0, 0.0, 0.4299], ["N", 0.1667, 0.3333, 0.4299], ["N", 0.3333, 0.6667, 0.4299], ["N", 0.3333, 0.1667, 0.4299], ["N", 0.5, 0.5, 0.4299], ["N", 0.6667, 0.8333, 0.4299], ["N", 0.5, 0.0, 0.4299], ["N", 0.6667, 0.3333, 0.4299], ["N", 0.8333, 0.6667, 0.4299], ["N", 0.8333, 0.1667, 0.4299], ["Ga", 0.0, 0.5, 0.387], ["Ga", 0.1667, 0.8333, 0.387], ["Ga", 0.0, 0.0, 0.387], ["Ga", 0.1667, 0.3333, 0.387], ["Ga", 0.3333, 0.6667, 0.387], ["Ga", 0.3333, 0.1667, 0.387], ["Ga", 0.5, 0.5, 0.387], ["Ga", 0.6667, 0.8333, 0.387], ["Ga", 0.5, 0.0, 0.387], ["Ga", 0.6667, 0.3333, 0.387], ["Ga", 0.8333, 0.6667, 0.387], ["Ga", 0.8333, 0.1667, 0.387], ["N", 0.1667, 0.6667, 0.373], ["N", 0.3333, 1.0, 0.373], ["N", 0.1667, 0.1667, 0.373], ["N", 0.3333, 0.5, 0.373], ["N", 0.5, 0.8333, 0.373], ["N", 0.5, 0.3333, 0.373], ["N", 0.6667, 0.6667, 0.373], ["N", 0.8333, 1.0, 0.373], ["N", 0.6667, 0.1667, 0.373], ["N", 0.8333, 0.5, 0.373], ["N", 0.0, 0.8333, 0.373], ["N", 1.0, 0.3333, 0.373], ["H", 0.3333, 1.0, 0.3507], ["H", 0.1667, 0.1667, 0.3507], ["H", 0.3333, 0.5, 0.3507], ["H", 0.5, 0.8333, 0.3507], ["H", 0.6667, 0.6667, 0.3507], ["H", 0.6667, 0.1667, 0.3507], ["H", 0.8333, 0.5, 0.3507], ["H", 0.0, 0.8333, 0.3507], ["H", 1.0, 0.3333, 0.3507], ["Ga", 0.0071, 0.5083, 0.9997], ["Ga", 0.1709, 0.8404, 0.9998], ["Ga", 0.0061, 0.0072, 0.0], ["Ga", 0.1728, 0.3401, 0.9996], ["Ga", 0.337, 0.6714, 0.0016], ["Ga", 0.3385, 0.1729, 0.9988], ["Ga", 0.5041, 0.5059, 0.0007], ["Ga", 0.6708, 0.8398, 0.0014], ["Ga", 0.5057, 0.0078, 0.9992], ["Ga", 0.6685, 0.339, 0.9996], ["Ga", 0.8386, 0.6732, 0.0005], ["Ga", 0.838, 0.1721, 0.0001], ["N", 0.1714, 0.6741, 0.0144], ["N", 0.3386, 0.0061, 0.0137], ["N", 0.1722, 0.1733, 0.0141], ["N", 0.3371, 0.5047, 0.015], ["N", 0.5033, 0.8402, 0.0143], ["N", 0.5032, 0.3384, 0.0144], ["N", 0.6723, 0.6734, 0.0143], ["N", 0.8383, 0.0051, 0.0141], ["N", 0.6732, 0.175, 0.0139], ["N", 0.8376, 0.5039, 0.0133], ["N", 0.0028, 0.8395, 0.0144], ["N", 0.0042, 0.3396, 0.0133], ["Ga", 0.1672, 0.6678, 0.057], ["Ga", 0.3342, 0.001, 0.0564], ["Ga", 0.1679, 0.1677, 0.0566], ["Ga", 0.3336, 0.5001, 0.0572], ["Ga", 0.5003, 0.8345, 0.057], ["Ga", 0.5001, 0.3334, 0.0568], ["Ga", 0.6675, 0.6673, 0.057], ["Ga", 0.8345, 0.0008, 0.0569], ["Ga", 0.6675, 0.1679, 0.0566], ["Ga", 0.8337, 0.5, 0.0565], ["Ga", 0.0004, 0.8343, 0.0569], ["Ga", 0.0007, 0.3342, 0.0564], ["N", 0.0, 0.5, 0.0709], ["N", 0.1667, 0.8333, 0.0709], ["N", 0.0, 0.0, 0.0709], ["N", 0.1667, 0.3333, 0.0709], ["N", 0.3333, 0.6667, 0.0709], ["N", 0.3333, 0.1667, 0.0709], ["N", 0.5, 0.5, 0.0709], ["N", 0.6667, 0.8333, 0.0709], ["N", 0.5, 0.0, 0.0709], ["N", 0.6667, 0.3333, 0.0709], ["N", 0.8333, 0.6667, 0.0709], ["N", 0.8333, 0.1667, 0.0709], ["Ga", 0.0, 0.5, 0.1138], ["Ga", 0.1667, 0.8333, 0.1138], ["Ga", 0.0, 0.0, 0.1138], ["Ga", 0.1667, 0.3333, 0.1138], ["Ga", 0.3333, 0.6667, 0.1138], ["Ga", 0.3333, 0.1667, 0.1138], ["Ga", 0.5, 0.5, 0.1138], ["Ga", 0.6667, 0.8333, 0.1138], ["Ga", 0.5, 0.0, 0.1138], ["Ga", 0.6667, 0.3333, 0.1138], ["Ga", 0.8333, 0.6667, 0.1138], ["Ga", 0.8333, 0.1667, 0.1138], ["N", 0.1667, 0.6667, 0.1278], ["N", 0.3333, 1.0, 0.1278], ["N", 0.1667, 0.1667, 0.1278], ["N", 0.3333, 0.5, 0.1278], ["N", 0.5, 0.8333, 0.1278], ["N", 0.5, 0.3333, 0.1278], ["N", 0.6667, 0.6667, 0.1278], ["N", 0.8333, 1.0, 0.1278], ["N", 0.6667, 0.1667, 0.1278], ["N", 0.8333, 0.5, 0.1278], ["N", 0.0, 0.8333, 0.1278], ["N", 1.0, 0.3333, 0.1278], ["Ga", 0.1667, 0.6667, 0.1707], ["Ga", 0.3333, 1.0, 0.1707], ["Ga", 0.1667, 0.1667, 0.1707], ["Ga", 0.3333, 0.5, 0.1707], ["Ga", 0.5, 0.8333, 0.1707], ["Ga", 0.5, 0.3333, 0.1707], ["Ga", 0.6667, 0.6667, 0.1707], ["Ga", 0.8333, 1.0, 0.1707], ["Ga", 0.6667, 0.1667, 0.1707], ["Ga", 0.8333, 0.5, 0.1707], ["Ga", 0.0, 0.8333, 0.1707], ["Ga", 1.0, 0.3333, 0.1707], ["N", 0.0, 0.5, 0.1847], ["N", 0.1667, 0.8333, 0.1847], ["N", 0.0, 0.0, 0.1847], ["N", 0.1667, 0.3333, 0.1847], ["N", 0.3333, 0.6667, 0.1847], ["N", 0.3333, 0.1667, 0.1847], ["N", 0.5, 0.5, 0.1847], ["N", 0.6667, 0.8333, 0.1847], ["N", 0.5, 0.0, 0.1847], ["N", 0.6667, 0.3333, 0.1847], ["N", 0.8333, 0.6667, 0.1847], ["N", 0.8333, 0.1667, 0.1847], ["Ga", 0.0, 0.5, 0.2276], ["Ga", 0.1667, 0.8333, 0.2276], ["Ga", 0.0, 0.0, 0.2276], ["Ga", 0.1667, 0.3333, 0.2276], ["Ga", 0.3333, 0.6667, 0.2276], ["Ga", 0.3333, 0.1667, 0.2276], ["Ga", 0.5, 0.5, 0.2276], ["Ga", 0.6667, 0.8333, 0.2276], ["Ga", 0.5, 0.0, 0.2276], ["Ga", 0.6667, 0.3333, 0.2276], ["Ga", 0.8333, 0.6667, 0.2276], ["Ga", 0.8333, 0.1667, 0.2276], ["N", 0.1667, 0.6667, 0.2416], ["N", 0.3333, 1.0, 0.2416], ["N", 0.1667, 0.1667, 0.2416], ["N", 0.3333, 0.5, 0.2416], ["N", 0.5, 0.8333, 0.2416], ["N", 0.5, 0.3333, 0.2416], ["N", 0.6667, 0.6667, 0.2416], ["N", 0.8333, 1.0, 0.2416], ["N", 0.6667, 0.1667, 0.2416], ["N", 0.8333, 0.5, 0.2416], ["N", 0.0, 0.8333, 0.2416], ["N", 1.0, 0.3333, 0.2416], ["H", 0.3333, 1.0, 0.2639], ["H", 0.1667, 0.1667, 0.2639], ["H", 0.3333, 0.5, 0.2639], ["H", 0.5, 0.8333, 0.2639], ["H", 0.6667, 0.6667, 0.2639], ["H", 0.6667, 0.1667, 0.2639], ["H", 0.8333, 0.5, 0.2639], ["H", 0.0, 0.8333, 0.2639], ["H", 1.0, 0.3333, 0.2639], ["N", 0.9898, 0.4924, 0.6556], ["O", 0.5398, 0.0663, 0.7607], ["O", 0.1703, 0.1895, 0.9157], ["N", 0.5017, 0.39, 0.9112], ["O", 0.8438, 0.1483, 0.9595], ["O", 0.677, 0.3868, 0.8089], ["Ti", 0.0191, 0.6653, 0.6757], ["O", 0.6898, 0.6454, 0.8038], ["O", 0.3445, 0.0116, 0.9153], ["O", 0.0318, 0.0397, 0.9594], ["Ti", 0.8531, 0.3675, 0.9028], ["N", 0.8431, 0.0137, 0.9127], ["Ti", 0.6797, 0.7464, 0.8373], ["O", 0.3727, 0.1541, 0.7543], ["O", 0.5198, 0.6998, 0.8607], ["Ti", 0.4787, 0.5131, 0.8837], ["Ti", 0.7243, 0.1353, 0.7477], ["O", 0.7044, 0.8435, 0.6556], ["Ti", 0.3355, 0.3289, 0.9364], ["Ti", 0.8384, 0.8447, 0.9003], ["Ti", 0.1711, 0.0004, 0.9377], ["O", 0.7136, 0.6275, 0.7068], ["O", 0.4474, 0.6655, 0.8059], ["O", 0.8185, 0.4668, 0.7002], ["Ti", 0.2229, 0.3019, 0.8332], ["N", 0.1899, 0.3659, 0.6549], ["O", 0.8032, 0.9273, 0.7047], ["N", 0.3154, 0.4985, 0.7028], ["O", 0.899, 0.2016, 0.7742], ["Ti", 0.5125, 0.8276, 0.7772], ["O", 0.5144, 0.6681, 0.7549], ["O", 0.3435, 0.6586, 0.9608], ["N", 0.3143, 0.1551, 0.6565], ["N", 0.3315, 0.9923, 0.7019], ["O", 0.1385, 0.5388, 0.7562], ["N", 0.6978, 0.9546, 0.7623], ["Ti", 0.0109, 0.5462, 0.8375], ["O", 0.9396, 0.6609, 0.8273], ["Ti", 0.5032, 0.6734, 0.9409], ["Ti", 0.733, 0.4942, 0.7346], ["N", 0.1439, 0.8533, 0.9594], ["O", 0.3874, 0.879, 0.8657], ["N", 0.5467, 0.0519, 0.9588], ["Ti", 0.8558, 0.3294, 0.6796], ["O", 0.515, 0.867, 0.6937], ["Ti", 0.3697, 0.2997, 0.7351], ["O", 0.1846, 0.6947, 0.9135], ["N", 0.5156, 0.527, 0.9595], ["N", 0.3144, 0.4175, 0.7595], ["Ti", 0.8089, 0.5732, 0.7979], ["Ti", 0.3794, 0.0123, 0.8375], ["O", 0.9047, 0.4154, 0.8637], ["Ti", 0.1658, 0.4953, 0.6788], ["Ti", 0.832, 0.0089, 0.7909], ["Ti", 0.3441, 0.9625, 0.7429], ["O", 0.1383, 0.3804, 0.8116], ["O", 0.949, 0.4604, 0.8016], ["Ti", 0.9979, 0.6786, 0.9364], ["N", 0.0897, 0.1231, 0.8392], ["Ti", 0.4638, 0.1593, 0.676], ["O", 0.3128, 0.397, 0.8663], ["N", 0.1545, 0.6742, 0.7023], ["Ti", 0.6662, 0.5037, 0.9344], ["Ti", 0.6438, 0.4621, 0.6753], ["O", 0.4546, 0.179, 0.8602], ["Ti", 0.5271, 0.3293, 0.8359], ["Ti", 0.5207, 0.1686, 0.9362], ["Ti", 0.3896, 0.7378, 0.8378], ["Ti", 0.6866, 0.0076, 0.9365], ["Ti", 0.1753, 0.504, 0.9373], ["N", 0.8816, 0.6064, 0.7587], ["O", 0.4683, 0.1515, 0.8083], ["O", 0.0024, 0.8482, 0.9133], ["Ti", 0.3505, 0.8523, 0.9061], ["O", 0.9949, 0.8125, 0.6988], ["O", 0.0112, 0.3565, 0.9158], ["N", 0.5049, 0.3364, 0.7017], ["N", 0.1719, 0.8442, 0.7564], ["O", 0.8053, 0.1514, 0.6565], ["O", 0.5016, 0.4795, 0.6541], ["Ti", 0.154, 0.9772, 0.6767], ["O", 0.6449, 0.3491, 0.9584], ["O", 0.2303, 0.2158, 0.7081], ["O", 0.045, 0.5466, 0.959], ["O", 0.3839, 0.7968, 0.7495], ["O", 0.8439, 0.6567, 0.9598], ["O", 0.0083, 0.9765, 0.6563], ["O", 0.7014, 0.9087, 0.8193], ["O", 0.3579, 0.5412, 0.9145], ["O", 0.8229, 0.651, 0.6554], ["O", 0.3987, 0.3562, 0.8135], ["O", 0.1984, 0.9437, 0.8346], ["Ti", 0.4808, 0.5201, 0.7807], ["O", 0.9436, 0.9325, 0.7956], ["Ti", 0.0045, 0.1643, 0.9333], ["O", 0.7282, 0.1414, 0.7085], ["Ti", 0.0782, 0.6741, 0.7425], ["N", 0.8441, 0.5235, 0.9143], ["O", 0.7256, 0.3127, 0.753], ["O", 0.6846, 0.2014, 0.912], ["O", 0.4308, 0.8841, 0.8118], ["N", 0.8468, 0.8349, 0.8587], ["Ti", 0.822, 0.7904, 0.6854], ["Ti", 0.3256, 0.5741, 0.7392], ["Ti", 0.3448, 0.8371, 0.6791], ["O", 0.2015, 0.6287, 0.8411], ["O", 0.6614, 0.679, 0.9118], ["O", 0.6537, 0.8481, 0.9603], ["O", 0.0023, 0.3595, 0.7006], ["N", 0.3438, 0.1806, 0.9565], ["N", 0.5656, 0.427, 0.7599], ["Ti", 0.323, 0.3531, 0.6773], ["O", 0.5972, 0.5027, 0.8553], ["N", 0.6467, 0.3099, 0.6567], ["Ti", 0.5559, 0.249, 0.7744], ["O", 0.4686, 0.0022, 0.6538], ["Ti", 0.0231, 0.942, 0.8325], ["Ti", 0.0407, 0.3884, 0.782], ["Ti", 0.699, 0.9755, 0.6827], ["N", 0.1785, 0.3595, 0.9577], ["N", 0.161, 0.8316, 0.6551], ["O", 0.5136, 0.856, 0.917], ["O", 0.3059, 0.676, 0.6549]]}, "structure_after_r2scan": {"lattice_angstrom": [[9.567, 5.524, 0.0], [-9.567, 5.524, 0.0], [0.0, 0.0, 45.653]], "sites_fractional": [["Ga", 0.9959, 0.4952, 0.614], ["Ga", 0.1633, 0.829, 0.6136], ["Ga", 0.9988, 0.9959, 0.6153], ["Ga", 0.1642, 0.3314, 0.6145], ["Ga", 0.3286, 0.6636, 0.6148], ["Ga", 0.3287, 0.1624, 0.6148], ["Ga", 0.4965, 0.4949, 0.6135], ["Ga", 0.6683, 0.8296, 0.6151], ["Ga", 0.4951, 0.998, 0.6135], ["Ga", 0.6615, 0.3257, 0.6152], ["Ga", 0.8298, 0.6612, 0.6141], ["Ga", 0.829, 0.1611, 0.6153], ["N", 0.163, 0.6625, 0.5997], ["N", 0.3287, 0.9967, 0.5996], ["N", 0.163, 0.1638, 0.6007], ["N", 0.3326, 0.5, 0.6004], ["N", 0.4998, 0.8306, 0.6019], ["N", 0.4962, 0.328, 0.6001], ["N", 0.6637, 0.6626, 0.6007], ["N", 0.8334, 0.9975, 0.6011], ["N", 0.664, 0.1617, 0.6003], ["N", 0.8279, 0.4942, 0.6004], ["N", 0.9954, 0.8285, 0.6003], ["N", 0.9956, 0.3276, 0.6006], ["Ga", 0.1662, 0.6662, 0.5575], ["Ga", 0.3327, 1.0, 0.5574], ["Ga", 0.1663, 0.1663, 0.558], ["Ga", 0.3333, 0.5003, 0.5577], ["Ga", 0.5001, 0.8329, 0.5583], ["Ga", 0.4997, 0.3323, 0.5577], ["Ga", 0.6665, 0.6663, 0.5578], ["Ga", 0.8339, 0.0003, 0.5582], ["Ga", 0.6667, 0.1665, 0.5577], ["Ga", 0.8325, 0.4991, 0.5578], ["Ga", 0.9994, 0.8329, 0.5577], ["Ga", 0.9994, 0.3324, 0.5579], ["N", 0.0, 0.5, 0.5437], ["N", 0.1667, 0.8333, 0.5437], ["N", 0.0, 0.0, 0.5437], ["N", 0.1667, 0.3333, 0.5437], ["N", 0.3333, 0.6667, 0.5437], ["N", 0.3333, 0.1667, 0.5437], ["N", 0.5, 0.5, 0.5437], ["N", 0.6667, 0.8333, 0.5437], ["N", 0.5, 0.0, 0.5437], ["N", 0.6667, 0.3333, 0.5437], ["N", 0.8333, 0.6667, 0.5437], ["N", 0.8333, 0.1667, 0.5437], ["Ga", 0.0, 0.5, 0.5008], ["Ga", 0.1667, 0.8333, 0.5008], ["Ga", 0.0, 0.0, 0.5008], ["Ga", 0.1667, 0.3333, 0.5008], ["Ga", 0.3333, 0.6667, 0.5008], ["Ga", 0.3333, 0.1667, 0.5008], ["Ga", 0.5, 0.5, 0.5008], ["Ga", 0.6667, 0.8333, 0.5008], ["Ga", 0.5, 0.0, 0.5008], ["Ga", 0.6667, 0.3333, 0.5008], ["Ga", 0.8333, 0.6667, 0.5008], ["Ga", 0.8333, 0.1667, 0.5008], ["N", 0.1667, 0.6667, 0.4868], ["N", 0.3333, 1.0, 0.4868], ["N", 0.1667, 0.1667, 0.4868], ["N", 0.3333, 0.5, 0.4868], ["N", 0.5, 0.8333, 0.4868], ["N", 0.5, 0.3333, 0.4868], ["N", 0.6667, 0.6667, 0.4868], ["N", 0.8333, 1.0, 0.4868], ["N", 0.6667, 0.1667, 0.4868], ["N", 0.8333, 0.5, 0.4868], ["N", 0.0, 0.8333, 0.4868], ["N", 1.0, 0.3333, 0.4868], ["Ga", 0.1667, 0.6667, 0.4439], ["Ga", 0.3333, 1.0, 0.4439], ["Ga", 0.1667, 0.1667, 0.4439], ["Ga", 0.3333, 0.5, 0.4439], ["Ga", 0.5, 0.8333, 0.4439], ["Ga", 0.5, 0.3333, 0.4439], ["Ga", 0.6667, 0.6667, 0.4439], ["Ga", 0.8333, 1.0, 0.4439], ["Ga", 0.6667, 0.1667, 0.4439], ["Ga", 0.8333, 0.5, 0.4439], ["Ga", 0.0, 0.8333, 0.4439], ["Ga", 1.0, 0.3333, 0.4439], ["N", 0.0, 0.5, 0.4299], ["N", 0.1667, 0.8333, 0.4299], ["N", 0.0, 0.0, 0.4299], ["N", 0.1667, 0.3333, 0.4299], ["N", 0.3333, 0.6667, 0.4299], ["N", 0.3333, 0.1667, 0.4299], ["N", 0.5, 0.5, 0.4299], ["N", 0.6667, 0.8333, 0.4299], ["N", 0.5, 0.0, 0.4299], ["N", 0.6667, 0.3333, 0.4299], ["N", 0.8333, 0.6667, 0.4299], ["N", 0.8333, 0.1667, 0.4299], ["Ga", 0.0, 0.5, 0.387], ["Ga", 0.1667, 0.8333, 0.387], ["Ga", 0.0, 0.0, 0.387], ["Ga", 0.1667, 0.3333, 0.387], ["Ga", 0.3333, 0.6667, 0.387], ["Ga", 0.3333, 0.1667, 0.387], ["Ga", 0.5, 0.5, 0.387], ["Ga", 0.6667, 0.8333, 0.387], ["Ga", 0.5, 0.0, 0.387], ["Ga", 0.6667, 0.3333, 0.387], ["Ga", 0.8333, 0.6667, 0.387], ["Ga", 0.8333, 0.1667, 0.387], ["N", 0.1667, 0.6667, 0.373], ["N", 0.3333, 1.0, 0.373], ["N", 0.1667, 0.1667, 0.373], ["N", 0.3333, 0.5, 0.373], ["N", 0.5, 0.8333, 0.373], ["N", 0.5, 0.3333, 0.373], ["N", 0.6667, 0.6667, 0.373], ["N", 0.8333, 1.0, 0.373], ["N", 0.6667, 0.1667, 0.373], ["N", 0.8333, 0.5, 0.373], ["N", 0.0, 0.8333, 0.373], ["N", 1.0, 0.3333, 0.373], ["H", 0.3333, 1.0, 0.3507], ["H", 0.1667, 0.1667, 0.3507], ["H", 0.3333, 0.5, 0.3507], ["H", 0.5, 0.8333, 0.3507], ["H", 0.6667, 0.6667, 0.3507], ["H", 0.6667, 0.1667, 0.3507], ["H", 0.8333, 0.5, 0.3507], ["H", 0.0, 0.8333, 0.3507], ["H", 1.0, 0.3333, 0.3507], ["Ga", 0.0062, 0.5066, 0.9998], ["Ga", 0.1691, 0.8385, 0.9999], ["Ga", 0.0045, 0.0057, 0.0], ["Ga", 0.1719, 0.3385, 0.9996], ["Ga", 0.3361, 0.6698, 0.0017], ["Ga", 0.3367, 0.171, 0.9988], ["Ga", 0.5034, 0.5047, 0.0007], ["Ga", 0.6695, 0.8384, 0.0013], ["Ga", 0.5043, 0.0058, 0.9995], ["Ga", 0.6671, 0.3373, 0.9996], ["Ga", 0.8373, 0.6714, 0.0004], ["Ga", 0.8365, 0.1697, 0.9998], ["N", 0.1706, 0.6726, 0.0144], ["N", 0.3372, 0.0047, 0.0137], ["N", 0.1709, 0.1717, 0.0141], ["N", 0.3365, 0.5035, 0.0151], ["N", 0.5023, 0.8385, 0.0144], ["N", 0.502, 0.3369, 0.0143], ["N", 0.6717, 0.6725, 0.0143], ["N", 0.837, 0.0038, 0.0141], ["N", 0.6725, 0.1737, 0.0138], ["N", 0.8367, 0.5024, 0.0133], ["N", 0.0013, 0.8381, 0.0144], ["N", 0.003, 0.3377, 0.0132], ["Ga", 0.1672, 0.6677, 0.057], ["Ga", 0.3339, 0.0009, 0.0564], ["Ga", 0.1677, 0.1676, 0.0566], ["Ga", 0.3336, 0.4999, 0.0572], ["Ga", 0.5001, 0.8343, 0.057], ["Ga", 0.4998, 0.3333, 0.0567], ["Ga", 0.6674, 0.6673, 0.057], ["Ga", 0.8342, 0.0005, 0.0569], ["Ga", 0.6675, 0.1678, 0.0566], ["Ga", 0.8336, 0.4998, 0.0565], ["Ga", 0.0001, 0.8341, 0.0568], ["Ga", 0.0005, 0.3339, 0.0564], ["N", 0.0, 0.5, 0.0709], ["N", 0.1667, 0.8333, 0.0709], ["N", 0.0, 0.0, 0.0709], ["N", 0.1667, 0.3333, 0.0709], ["N", 0.3333, 0.6667, 0.0709], ["N", 0.3333, 0.1667, 0.0709], ["N", 0.5, 0.5, 0.0709], ["N", 0.6667, 0.8333, 0.0709], ["N", 0.5, 0.0, 0.0709], ["N", 0.6667, 0.3333, 0.0709], ["N", 0.8333, 0.6667, 0.0709], ["N", 0.8333, 0.1667, 0.0709], ["Ga", 0.0, 0.5, 0.1138], ["Ga", 0.1667, 0.8333, 0.1138], ["Ga", 0.0, 0.0, 0.1138], ["Ga", 0.1667, 0.3333, 0.1138], ["Ga", 0.3333, 0.6667, 0.1138], ["Ga", 0.3333, 0.1667, 0.1138], ["Ga", 0.5, 0.5, 0.1138], ["Ga", 0.6667, 0.8333, 0.1138], ["Ga", 0.5, 0.0, 0.1138], ["Ga", 0.6667, 0.3333, 0.1138], ["Ga", 0.8333, 0.6667, 0.1138], ["Ga", 0.8333, 0.1667, 0.1138], ["N", 0.1667, 0.6667, 0.1278], ["N", 0.3333, 1.0, 0.1278], ["N", 0.1667, 0.1667, 0.1278], ["N", 0.3333, 0.5, 0.1278], ["N", 0.5, 0.8333, 0.1278], ["N", 0.5, 0.3333, 0.1278], ["N", 0.6667, 0.6667, 0.1278], ["N", 0.8333, 1.0, 0.1278], ["N", 0.6667, 0.1667, 0.1278], ["N", 0.8333, 0.5, 0.1278], ["N", 0.0, 0.8333, 0.1278], ["N", 1.0, 0.3333, 0.1278], ["Ga", 0.1667, 0.6667, 0.1707], ["Ga", 0.3333, 1.0, 0.1707], ["Ga", 0.1667, 0.1667, 0.1707], ["Ga", 0.3333, 0.5, 0.1707], ["Ga", 0.5, 0.8333, 0.1707], ["Ga", 0.5, 0.3333, 0.1707], ["Ga", 0.6667, 0.6667, 0.1707], ["Ga", 0.8333, 1.0, 0.1707], ["Ga", 0.6667, 0.1667, 0.1707], ["Ga", 0.8333, 0.5, 0.1707], ["Ga", 0.0, 0.8333, 0.1707], ["Ga", 1.0, 0.3333, 0.1707], ["N", 0.0, 0.5, 0.1847], ["N", 0.1667, 0.8333, 0.1847], ["N", 0.0, 0.0, 0.1847], ["N", 0.1667, 0.3333, 0.1847], ["N", 0.3333, 0.6667, 0.1847], ["N", 0.3333, 0.1667, 0.1847], ["N", 0.5, 0.5, 0.1847], ["N", 0.6667, 0.8333, 0.1847], ["N", 0.5, 0.0, 0.1847], ["N", 0.6667, 0.3333, 0.1847], ["N", 0.8333, 0.6667, 0.1847], ["N", 0.8333, 0.1667, 0.1847], ["Ga", 0.0, 0.5, 0.2276], ["Ga", 0.1667, 0.8333, 0.2276], ["Ga", 0.0, 0.0, 0.2276], ["Ga", 0.1667, 0.3333, 0.2276], ["Ga", 0.3333, 0.6667, 0.2276], ["Ga", 0.3333, 0.1667, 0.2276], ["Ga", 0.5, 0.5, 0.2276], ["Ga", 0.6667, 0.8333, 0.2276], ["Ga", 0.5, 0.0, 0.2276], ["Ga", 0.6667, 0.3333, 0.2276], ["Ga", 0.8333, 0.6667, 0.2276], ["Ga", 0.8333, 0.1667, 0.2276], ["N", 0.1667, 0.6667, 0.2416], ["N", 0.3333, 1.0, 0.2416], ["N", 0.1667, 0.1667, 0.2416], ["N", 0.3333, 0.5, 0.2416], ["N", 0.5, 0.8333, 0.2416], ["N", 0.5, 0.3333, 0.2416], ["N", 0.6667, 0.6667, 0.2416], ["N", 0.8333, 1.0, 0.2416], ["N", 0.6667, 0.1667, 0.2416], ["N", 0.8333, 0.5, 0.2416], ["N", 0.0, 0.8333, 0.2416], ["N", 1.0, 0.3333, 0.2416], ["H", 0.3333, 1.0, 0.2639], ["H", 0.1667, 0.1667, 0.2639], ["H", 0.3333, 0.5, 0.2639], ["H", 0.5, 0.8333, 0.2639], ["H", 0.6667, 0.6667, 0.2639], ["H", 0.6667, 0.1667, 0.2639], ["H", 0.8333, 0.5, 0.2639], ["H", 0.0, 0.8333, 0.2639], ["H", 1.0, 0.3333, 0.2639], ["N", 0.9904, 0.4878, 0.6556], ["O", 0.5397, 0.0567, 0.7614], ["O", 0.165, 0.1825, 0.9155], ["N", 0.4973, 0.383, 0.9113], ["O", 0.8411, 0.1424, 0.9593], ["O", 0.6751, 0.3791, 0.8088], ["Ti", 0.0184, 0.6584, 0.6769], ["O", 0.6865, 0.6392, 0.8044], ["O", 0.3382, 0.0032, 0.9151], ["O", 0.0289, 0.0339, 0.9594], ["Ti", 0.8494, 0.3556, 0.9027], ["N", 0.8389, 0.0056, 0.9129], ["Ti", 0.6782, 0.7464, 0.8367], ["O", 0.3745, 0.148, 0.7547], ["O", 0.5186, 0.6946, 0.8603], ["Ti", 0.4768, 0.5065, 0.8834], ["Ti", 0.7217, 0.1277, 0.7472], ["O", 0.7051, 0.8404, 0.6553], ["Ti", 0.3266, 0.3175, 0.936], ["Ti", 0.8346, 0.8356, 0.9002], ["Ti", 0.1653, 0.9893, 0.9374], ["O", 0.713, 0.6237, 0.7071], ["O", 0.4433, 0.6574, 0.8056], ["O", 0.8225, 0.4673, 0.6999], ["Ti", 0.2218, 0.2942, 0.8336], ["N", 0.189, 0.3594, 0.6553], ["O", 0.8057, 0.9254, 0.7042], ["N", 0.3154, 0.4968, 0.7025], ["O", 0.8937, 0.1943, 0.7739], ["Ti", 0.5133, 0.8245, 0.7771], ["O", 0.5148, 0.6638, 0.755], ["O", 0.3417, 0.6536, 0.961], ["N", 0.3169, 0.1523, 0.657], ["N", 0.334, 0.9864, 0.7021], ["O", 0.139, 0.5326, 0.7569], ["N", 0.6986, 0.9466, 0.7613], ["Ti", 0.0058, 0.5367, 0.838], ["O", 0.934, 0.65, 0.8277], ["Ti", 0.5003, 0.6681, 0.941], ["Ti", 0.732, 0.489, 0.7345], ["N", 0.1416, 0.8469, 0.9595], ["O", 0.3823, 0.8692, 0.8655], ["N", 0.5397, 0.0445, 0.959], ["Ti", 0.8559, 0.3257, 0.6792], ["O", 0.5161, 0.861, 0.6933], ["Ti", 0.3722, 0.2944, 0.7358], ["O", 0.1838, 0.6869, 0.9132], ["N", 0.5166, 0.5246, 0.9594], ["N", 0.3158, 0.4128, 0.7595], ["Ti", 0.804, 0.566, 0.7981], ["Ti", 0.3741, 0.0008, 0.837], ["O", 0.8993, 0.403, 0.8639], ["Ti", 0.1638, 0.4888, 0.6786], ["Ti", 0.8303, 0.0033, 0.7903], ["Ti", 0.3439, 0.956, 0.7433], ["O", 0.1344, 0.3661, 0.8108], ["O", 0.9469, 0.4499, 0.8022], ["Ti", 0.9903, 0.6671, 0.9365], ["N", 0.0899, 0.114, 0.8403], ["Ti", 0.464, 0.1558, 0.6768], ["O", 0.3086, 0.3928, 0.8663], ["N", 0.1514, 0.6669, 0.7029], ["Ti", 0.6587, 0.4949, 0.9347], ["Ti", 0.644, 0.4582, 0.6752], ["O", 0.4415, 0.1656, 0.8601], ["Ti", 0.5211, 0.3165, 0.836], ["Ti", 0.5154, 0.1602, 0.9365], ["Ti", 0.3844, 0.7276, 0.8374], ["Ti", 0.6819, 0.002, 0.9356], ["Ti", 0.1742, 0.4988, 0.9371], ["N", 0.8799, 0.5983, 0.759], ["O", 0.4706, 0.142, 0.8086], ["O", 0.9976, 0.8388, 0.9133], ["Ti", 0.3469, 0.8457, 0.9059], ["O", 0.9941, 0.8084, 0.6985], ["O", 0.0076, 0.3482, 0.9164], ["N", 0.5085, 0.3321, 0.7021], ["N", 0.1714, 0.8378, 0.757], ["O", 0.8073, 0.1501, 0.6562], ["O", 0.4999, 0.4734, 0.6543], ["Ti", 0.1514, 0.9695, 0.6765], ["O", 0.6384, 0.3419, 0.9586], ["O", 0.2344, 0.2143, 0.7086], ["O", 0.0444, 0.5414, 0.9593], ["O", 0.3828, 0.7904, 0.7495], ["O", 0.8402, 0.6498, 0.9599], ["O", 0.0127, 0.9762, 0.6557], ["O", 0.6952, 0.9054, 0.8183], ["O", 0.3549, 0.5369, 0.9146], ["O", 0.8183, 0.6456, 0.6553], ["O", 0.3934, 0.344, 0.8138], ["O", 0.1926, 0.9307, 0.8335], ["Ti", 0.4809, 0.5176, 0.7807], ["O", 0.9375, 0.9226, 0.796], ["Ti", 0.9988, 0.1572, 0.9333], ["O", 0.7232, 0.1347, 0.7079], ["Ti", 0.0772, 0.6662, 0.7435], ["N", 0.842, 0.5121, 0.9151], ["O", 0.7219, 0.305, 0.7522], ["O", 0.6813, 0.1896, 0.9125], ["O", 0.4249, 0.8739, 0.8116], ["N", 0.8429, 0.829, 0.8588], ["Ti", 0.8197, 0.7847, 0.6854], ["Ti", 0.3258, 0.5707, 0.7392], ["Ti", 0.3493, 0.8353, 0.6787], ["O", 0.1961, 0.6163, 0.8408], ["O", 0.6595, 0.6713, 0.9115], ["O", 0.6478, 0.8429, 0.9604], ["O", 0.0012, 0.3549, 0.7006], ["N", 0.3391, 0.1743, 0.9565], ["N", 0.5662, 0.4219, 0.7601], ["Ti", 0.3239, 0.3501, 0.6776], ["O", 0.5896, 0.4876, 0.8557], ["N", 0.6474, 0.3058, 0.657], ["Ti", 0.5574, 0.2431, 0.7749], ["O", 0.4695, 0.998, 0.6539], ["Ti", 0.0211, 0.9343, 0.8323], ["Ti", 0.0374, 0.3799, 0.782], ["Ti", 0.7003, 0.9727, 0.6824], ["N", 0.1783, 0.3539, 0.9577], ["N", 0.1606, 0.8261, 0.6555], ["O", 0.5133, 0.8525, 0.9165], ["O", 0.3032, 0.6703, 0.6551]]}, "definitions": "The barrier for holes is the channel's valence edge less the insulator's, and that for electrons is the insulator's conduction edge less the channel's. By our own rule, the glass's valence edge passes over one filled level for every 20 anions, which in oxides usually puts it 0.2 to 0.7 eV under the highest, and with nitrogen can put it further. Its conduction edge passes over up to as many empty levels that are spread over fewer than ten atoms.", "run_times": ["r²SCAN and HSE06 on the channel's crystal (4 atoms): 11 s on 16 vCPUs (Intel Xeon).", "melt, quench and vibrations of the glass with PET-MAD, 6 runs (107 atoms): 1,959 to 2,448 s each on 4 vCPUs (AMD EPYC).", "r²SCAN relaxation of the glass in the DFT code, 6 runs (107 atoms): 174 to 356 s each on 16 vCPUs (AMD EPYC).", "levels of the glass in the DFT code, once with HSE06 and twice with dielectric-dependent PBE0, 6 runs (107 atoms): 289 to 565 s each on 16 vCPUs (AMD EPYC).", "melt and quench of the insulator on the channel with PET-MAD, 10 runs (291 atoms): 751 to 1,972 s each on 16 vCPUs (AMD EPYC, Intel Xeon).", "r²SCAN relaxation of the stack in the DFT code, 10 runs (381 atoms): 341 to 791 s each on 16 vCPUs (AMD EPYC)."]}